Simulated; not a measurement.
{"material": "amorphous W₅₆N₃₉Mo₅", "nominal_atomic_percent": {"Mo": 5.0, "N": 39.0, "W": 56.0}, "how_its_cells_were_made": "The learned potential PET-MAD-S 1.6 cooled 6 melts of about 100 atoms (starting temperature 3900 to 4400 K) at 87 to 96 K/ps, with its pressure corrected to DFT's, to 45% of their starting temperature, and then to 300 K in a few ps. VASP, in r²SCAN at one k-point, without spin, then relaxed each glass's atoms and volume at 0 K. Springs keep nitrogen atoms from pairing while a cell is hot, so a real melt might lose that nitrogen as gas. So fast a quench leaves more disorder than a real glass has, and the composition may really crystallise or unmix.", "cell": "Number 4 of 6. One cell's values scatter about the glass's.", "atoms_in_the_cell": {"Mo": 5, "N": 40, "W": 57}, "structure": {"method": "A learned potential's quench, relaxed in r²SCAN by VASP.", "cubic_cell_side_angstrom": 10.913, "positions_angstrom": {"Mo": [[5.45, 3.43, 2.6], [5.37, 1.6, 7.68], [8.06, 6.56, 10.4], [3.35, 6.68, 9.07], [9.02, 4.98, 6.69]], "N": [[8.49, 1.22, 4.22], [2.92, 10.4, 1.58], [5.54, 10.25, 10.43], [8.98, 5.04, 0.46], [7.87, 3.79, 5.46], [3.37, 2.16, 7.31], [7.2, 8.43, 9.77], [4.88, 4.31, 0.63], [7.65, 6.48, 6.21], [6.87, 2.7, 10.46], [0.44, 9.96, 4.33], [1.18, 9.09, 10.35], [2.74, 7.62, 7.35], [4.59, 10.27, 3.73], [6.37, 6.47, 0.7], [4.33, 8.07, 1.32], [2.47, 1.07, 4.44], [9.63, 4.31, 3.11], [8.32, 9.14, 7.19], [7.84, 10.6, 1.14], [4.85, 5.77, 7.83], [2.71, 3.19, 9.93], [10.01, 0.62, 7.42], [7.47, 3.31, 2.15], [0.43, 1.29, 1.54], [9.96, 8.25, 1.25], [8.63, 6.19, 8.46], [7.69, 8.35, 4.08], [10.59, 3.74, 5.83], [0.38, 6.34, 8.64], [5.51, 1.27, 1.97], [3.37, 2.71, 2.66], [2.11, 6.73, 10.76], [2.34, 4.01, 5.66], [3.78, 8.71, 9.56], [0.43, 9.09, 7.53], [8.75, 10.88, 9.53], [5.41, 8.71, 6.93], [0.33, 7.34, 4.62], [0.33, 3.36, 8.72]], "W": [[1.47, 4.94, 9.84], [0.08, 7.31, 10.62], [4.33, 6.01, 1.57], [8.1, 10.25, 4.99], [8.52, 9.18, 2.45], [9.53, 1.87, 5.9], [2.74, 4.35, 3.71], [10.65, 10.18, 9.19], [0.07, 5.25, 4.35], [1.02, 4.62, 7.13], [7.89, 0.23, 7.55], [5.51, 5.49, 9.82], [2.34, 8.42, 1.14], [9.71, 6.2, 2.0], [10.35, 0.66, 3.43], [2.38, 10.07, 3.62], [8.54, 3.18, 0.36], [1.43, 10.91, 0.34], [9.55, 0.81, 0.67], [7.73, 4.59, 3.67], [4.99, 5.78, 4.19], [6.27, 4.79, 6.68], [5.61, 10.41, 5.53], [1.44, 5.78, 1.67], [6.74, 2.08, 5.45], [2.97, 0.4, 6.37], [3.7, 4.0, 8.25], [4.35, 0.45, 0.49], [4.66, 8.4, 3.26], [3.33, 5.81, 6.32], [0.79, 2.52, 10.64], [6.26, 7.71, 5.35], [0.47, 10.6, 6.14], [4.34, 3.22, 5.71], [2.97, 3.56, 1.03], [4.95, 2.74, 10.25], [0.22, 8.56, 2.88], [2.35, 7.1, 3.87], [4.99, 10.01, 8.39], [9.18, 7.15, 4.74], [9.66, 7.87, 8.09], [2.31, 9.51, 8.51], [4.34, 1.33, 3.76], [3.53, 8.66, 5.87], [6.94, 0.73, 10.03], [7.03, 6.96, 2.52], [0.95, 2.4, 4.78], [8.76, 9.14, 10.7], [5.36, 8.06, 10.51], [7.48, 3.13, 8.54], [0.16, 3.17, 2.37], [9.79, 4.76, 9.34], [7.04, 7.53, 7.92], [7.44, 1.25, 2.47], [9.73, 1.97, 8.97], [2.92, 1.2, 9.19], [0.91, 7.16, 6.51]]}}, "density": {"method": "The volume that VASP's r²SCAN gave after the learned potential's quench.", "known_error": "Against 31 measured amorphous metals it was 3% high on average, and its root-mean-square error in a change was 9%.", "g_per_cm3": 14.7}, "resistivity": {"method": "Calculated by the Kubo–Greenwood formula, in r²SCAN without spin, by our plane-wave PAW DFT code, at 500 eV on a shifted 3×3×3 mesh. The formula's delta function is broadened to a half-width of 0.1 eV at 1/e of its height. The conductivity is averaged over the axes. The structure is VASP's relaxed one, with no thermal motion, so the temperature enters only by the Fermi function. Spin–orbit coupling, localisation beyond the cell, and a real sample's impurities, voids and surfaces are left out.", "known_error": "It narrowly missed our bar on 93 measured amorphous metals with under 40% of Mn, Fe and Co. It was about 10% low on average, and the root-mean-square error of the logarithm was 26% (32% among films), against 53% for one constant. By a split made afterwards, the 71 that are based on transition metals give 21% against 28%, with 83% of clearly different pairs in the right order, where our bar is 85%. All ten that measure over 300 µΩ cm came out at 0.4 to 0.7 of that. Only one of the 93 held nitrogen, and none was a boride or phosphide of an early transition metal.", "at_300_k_microohm_cm": 224.0, "at_other_broadenings_microohm_cm": {"0.05 eV": 240.0, "0.2 eV": 237.0, "0.4 eV": 212.0}, "notes_on_the_results": {"cautions": ["The ten checked alloys that were calculated at over 200 µΩ cm came out at 0.5 to 1.4 of their measured values, and mostly too low."]}}, "density_of_states": {"method": "Our sums over the same levels, in r²SCAN without spin, by our plane-wave PAW DFT code, each broadened by exp(−x²/s²) with s = 0.15 eV, and counting both spins.", "known_error": "It wasn't checked against measurements. A measured Sommerfeld coefficient is larger than the bare one, by the electrons' coupling to vibrations and spins.", "at_the_fermi_level_per_ev_and_atom": 0.4}, "run_times": ["r²SCAN ground state and Kubo–Greenwood sums in our DFT code (102 atoms): 153 s on 16 vCPUs (AMD EPYC)."]}